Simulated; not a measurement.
{"material": "amorphous SiO₂/largely crystalline HfO₂ with an oxide layer of 50% Ra and 50% Zr, at 10.9×10¹⁴ cations/cm²", "family": "thinner and thicker dipole layers between amorphous silica and largely crystalline hafnia", "design": {"dopant": "Ra", "codopant": "Zr", "share": 50, "cations": 12}, "added_cations_1e14_per_cm2": {"Ra": 5.44, "Zr": 5.44}, "method": "Learned potentials made this structure. NEP89 quenched the two films, and PET-MAD relaxed them, and then, with every mass set to 25 u, melted the middle of the stack at 5000 K, held it at 3200 K for 4.5 ps, cooled it to 1400 K in 9 ps and then to 100 K, and relaxed it. r²SCAN at 500 eV (PAW, Γ point, dipole correction) then relaxed it for up to 12 steps, towards 0.12 eV/Å. Atoms tagged 0 stayed where the potentials put them, and those tagged 2 moved as one body. The undoped stacks' and crystalline oxides' values were calculated beforehand in the DFT code, with the same PAW files. A threshold shift is the vacuum step of a blank, which is the same stack with a layer of HfO₂, less this stack's. The blank's layer has as many cations as this one. What HSE06 adds to the blank is taken from a blank with eight. No cell was tested for whether bonds still join the silica to the hafnia.", "check_against_measurements": "At this dose the method failed its check. With La, Al and Y, mean shifts from the blank were 0.37 V off, where predicting no shift gives 0.29, though the three came out in the measured order. From the stack with no layer, which wasn't the check's zero, they were 0.20 V off. The measured values were interpolated or scaled from other doses, and the other elements and quantities are unchecked at this one. No measured shift was compared for Ra. No measured shift was compared for Zr.", "limits": "There is no silicon channel, gate metal or fixed charge, and the layer was put at the interface by hand. The potentials have no explicit long-range electrostatics. PET-MAD's energies favour large dipoles more than r²SCAN's do, so it probably exaggerates differences between layers. The slab's free faces can set its gap. The melt's height is fixed by an assumed volume for each oxide, which the added thickness mostly repeats.", "note": "This is one small glass. Its step scatters from glass to glass by 0.6 to 1.2 V, depending on the layer, so only the mean of many is a prediction. A state's shares are as the DFT code divides it among the atoms, and another division would give other shares.", "zero_of_the_shifts": "The blank only adds HfO₂ to HfO₂, which should shift nothing, yet its vacuum step lies 0.41 ± 0.05 V from that of the stack with no layer, for an unknown cause. So the zero of these shifts is unsure by about that much, and those from the blank were mostly more negative than the measured ones.", "threshold_shift_of_all_cells_V": {"mean": -0.946, "standard_error": 0.072, "cells": 127, "mean_from_the_stack_with_no_layer": -0.534}, "r2SCAN": {"vacuum_step_hafnia_less_silica_eV": -1.368, "slab_gap_eV": 3.85, "highest_filled_state_shares": {"O": 0.93, "Si": 0.0, "Hf": 0.04, "Zr": 0.0, "Ra": 0.02}, "lowest_empty_state_shares": {"O": 0.48, "Si": 0.0, "Hf": 0.52, "Zr": 0.0, "Ra": 0.0}, "threshold_shift_V": -0.615, "largest_force_left_eV_per_angstrom": 0.195, "dopants": {"Ra": {"effective_coordination_number": 6.2, "oxygen_bond_angstrom": 2.823, "share_of_its_oxygens_on_Si": 0.24, "share_of_its_oxygens_on_Hf": 0.66}, "Zr": {"effective_coordination_number": 4.79, "oxygen_bond_angstrom": 2.054, "share_of_its_oxygens_on_Si": 0.28, "share_of_its_oxygens_on_Hf": 0.56}}, "Si_O_Si_bridges": 44, "oxygens_on_one_Si": 8, "O_O_bonds": 0}, "structure_from_the_learned_potentials": {"cell_angstrom": [10.5, 10.5, 31.0], "elements": "O Si O O O O O O O O O O O Si Si Si O O Si Si O O O O Si Si O Si Si O Si O Si O O O O Si O Si Si O O O Si O O O O O Si O O O O O O O Si O Si O Si O O Si Si Si Si O O O Hf O O Hf Hf O O O O O O O O O O O O Hf O O O Hf O Hf O O O O O O Hf O Hf O O Hf Hf Hf O O Hf O O O Hf Hf O O O O Hf O Hf Hf O Hf O Hf O Hf O O Hf Hf O O O Hf O O O Hf O Zr O O Ra Ra Zr O O Zr Ra O O O Zr O O O Zr Ra O Ra O O O O O Ra Zr O", "tags": "011001110001000011001101111100011001001110000010100101100001111000110011111211222221112122211112112122211122112122221122112121221122211222111212111111111111111111111111111111", "positions_angstrom": [[9.02, 7.674, 5.992], [9.061, 8.113, 11.947], [4.008, 8.254, 10.308], [6.569, 7.898, 8.602], [5.704, 0.952, 7.644], [5.005, 7.519, 12.807], [10.399, 5.628, 11.976], [2.627, 1.63, 9.75], [7.184, 9.766, 6.054], [5.627, 4.313, 5.426], [6.888, 3.154, 7.311], [9.462, 4.226, 10.032], [9.786, 10.264, 5.952], [10.114, 6.482, 6.33], [3.222, 9.884, 6.272], [6.782, 3.162, 5.682], [7.404, 10.136, 9.924], [1.268, 3.727, 10.776], [4.653, 4.762, 6.692], [9.652, 3.538, 5.967], [3.802, 3.824, 10.614], [1.888, 6.966, 10.821], [3.261, 10.345, 7.824], [5.956, 2.474, 9.678], [4.911, 4.795, 11.308], [2.494, 7.947, 9.673], [1.827, 9.451, 9.679], [1.057, 6.719, 12.168], [9.175, 4.836, 8.589], [6.327, 1.685, 5.192], [5.993, 0.391, 6.12], [8.566, 9.684, 12.248], [4.539, 8.68, 11.8], [0.166, 2.249, 5.825], [3.303, 5.57, 6.267], [6.728, 4.316, 16.793], [5.41, 5.811, 7.658], [2.508, 6.942, 6.684], [5.85, 9.656, 11.798], [6.092, 2.359, 11.27], [7.815, 8.736, 9.259], [2.224, 7.022, 8.277], [3.272, 8.268, 6.192], [9.987, 6.098, 7.922], [8.67, 9.215, 6.483], [1.891, 0.118, 5.651], [8.603, 7.846, 10.413], [4.352, 3.371, 7.528], [4.847, 1.685, 11.978], [10.084, 5.055, 5.52], [0.534, 0.724, 6.354], [7.357, 1.444, 11.778], [1.067, 7.062, 5.973], [3.422, 9.516, 12.658], [5.51, 5.904, 10.269], [8.748, 9.251, 8.104], [8.274, 3.358, 5.111], [9.363, 3.619, 7.55], [5.638, 2.512, 8.117], [6.246, 3.904, 11.771], [7.248, 10.352, 11.497], [4.242, 5.066, 12.765], [10.312, 4.103, 11.384], [4.597, 10.316, 5.552], [0.81, 0.624, 7.984], [6.348, 6.304, 8.857], [2.557, 2.789, 10.905], [3.235, 5.325, 14.019], [2.168, 0.381, 8.874], [7.698, 5.417, 8.852], [10.48, 0.73, 21.484], [9.69, 3.204, 12.535], [3.823, 1.378, 19.349], [4.021, 2.95, 17.844], [7.933, 1.924, 18.677], [2.003, 0.846, 25.457], [0.172, 7.679, 16.735], [0.681, 3.296, 22.245], [3.752, 7.245, 25.888], [3.752, 10.052, 25.829], [7.251, 10.054, 25.837], [7.254, 1.996, 25.887], [3.753, 4.803, 25.834], [7.351, 9.626, 17.312], [5.825, 6.316, 21.31], [6.615, 4.493, 19.546], [8.993, 4.85, 23.881], [2.817, 0.193, 18.022], [9.002, 7.571, 24.073], [9.002, 0.849, 25.459], [5.501, 10.098, 23.875], [7.16, 0.458, 21.306], [7.371, 8.451, 22.255], [5.406, 4.191, 21.212], [3.628, 0.749, 21.488], [2.003, 6.097, 25.461], [3.681, 5.152, 20.355], [2.236, 8.113, 19.632], [8.992, 10.098, 23.875], [2.13, 7.674, 16.795], [7.251, 4.805, 25.842], [5.502, 4.849, 23.88], [5.504, 0.848, 25.461], [1.307, 2.683, 16.967], [7.598, 6.337, 22.235], [4.166, 8.605, 22.129], [3.753, 1.993, 25.887], [0.254, 3.434, 24.361], [2.103, 4.715, 21.688], [6.222, 3.09, 18.153], [2.001, 4.845, 23.879], [7.207, 4.126, 22.21], [3.755, 8.683, 24.358], [2.004, 2.319, 24.069], [5.503, 7.57, 24.075], [2.0, 10.094, 23.874], [5.302, 10.227, 21.759], [3.857, 7.229, 20.687], [0.251, 10.053, 25.827], [0.254, 7.245, 25.887], [2.079, 2.189, 20.069], [5.359, 2.428, 20.162], [0.254, 8.682, 24.357], [6.761, 6.906, 15.522], [7.253, 3.439, 24.364], [8.947, 9.878, 21.646], [7.254, 7.247, 25.889], [3.754, 3.434, 24.361], [8.796, 9.702, 19.685], [7.065, 0.132, 19.032], [0.255, 1.994, 25.886], [9.002, 6.099, 25.464], [5.505, 2.321, 24.075], [2.132, 6.69, 21.733], [0.482, 7.234, 20.503], [5.504, 6.098, 25.465], [9.003, 2.322, 24.073], [0.252, 4.803, 25.832], [8.929, 6.338, 20.897], [6.402, 0.366, 15.88], [3.661, 3.473, 22.269], [2.003, 7.568, 24.071], [2.165, 0.924, 14.813], [7.252, 8.688, 24.361], [4.603, 9.124, 16.203], [1.735, 1.473, 21.931], [2.308, 2.026, 12.315], [6.72, 9.336, 14.528], [0.04, 0.639, 17.948], [2.314, 4.975, 17.927], [3.447, 8.765, 17.838], [10.218, 7.459, 18.598], [1.98, 6.233, 13.421], [2.958, 2.294, 16.032], [7.528, 4.225, 14.393], [7.849, 1.512, 15.315], [5.133, 10.021, 19.712], [9.428, 6.518, 15.812], [8.271, 8.071, 14.898], [2.864, 3.935, 14.796], [9.845, 9.187, 15.772], [0.151, 8.099, 12.353], [5.147, 7.804, 14.792], [7.179, 6.716, 18.266], [4.784, 1.399, 14.967], [10.226, 1.052, 13.686], [10.434, 8.49, 22.027], [5.675, 1.09, 17.715], [0.801, 5.192, 20.161], [3.989, 6.196, 15.15], [8.308, 7.246, 13.072], [9.124, 3.435, 20.539], [3.622, 0.87, 13.331], [4.607, 7.398, 18.779]]}, "structure_after_r2SCAN": {"cell_angstrom": [10.5, 10.5, 31.0], "elements": "O Si O O O O O O O O O O O Si Si Si O O Si Si O O O O Si Si O Si Si O Si O Si O O O O Si O Si Si O O O Si O O O O O Si O O O O O O O Si O Si O Si O O Si Si Si Si O O O Hf O O Hf Hf O O O O O O O O O O O O Hf O O O Hf O Hf O O O O O O Hf O Hf O O Hf Hf Hf O O Hf O O O Hf Hf O O O O Hf O Hf Hf O Hf O Hf O Hf O O Hf Hf O O O Hf O O O Hf O Zr O O Ra Ra Zr O O Zr Ra O O O Zr O O O Zr Ra O Ra O O O O O Ra Zr O", "tags": "011001110001000011001101111100011001001110000010100101100001111000110011111211222221112122211112112122211122112122221122112121221122211222111212111111111111111111111111111111", "positions_angstrom": [[9.02, 7.674, 5.992], [8.917, 8.187, 11.944], [3.912, 8.226, 10.384], [6.569, 7.898, 8.602], [5.704, 0.952, 7.644], [5.216, 7.634, 12.786], [10.204, 5.817, 11.835], [2.537, 1.699, 9.698], [7.184, 9.766, 6.054], [5.627, 4.313, 5.426], [6.888, 3.154, 7.311], [9.463, 4.168, 9.994], [9.786, 10.264, 5.952], [10.114, 6.482, 6.33], [3.222, 9.884, 6.272], [6.782, 3.162, 5.682], [7.488, 10.249, 9.875], [1.25, 3.876, 10.877], [4.653, 4.762, 6.692], [9.652, 3.538, 5.967], [3.734, 3.857, 10.606], [1.721, 7.023, 10.757], [3.261, 10.345, 7.824], [5.909, 2.538, 9.684], [4.787, 4.894, 11.299], [2.443, 7.958, 9.671], [1.817, 9.48, 9.686], [0.873, 6.879, 12.096], [9.175, 4.836, 8.589], [6.327, 1.685, 5.192], [5.993, 0.391, 6.12], [8.375, 9.739, 12.279], [4.557, 8.71, 11.808], [0.166, 2.249, 5.825], [3.303, 5.57, 6.267], [6.606, 4.824, 16.552], [5.41, 5.811, 7.658], [2.508, 6.942, 6.684], [5.727, 9.767, 11.496], [5.919, 2.425, 11.296], [7.776, 8.795, 9.252], [2.224, 7.022, 8.277], [3.272, 8.268, 6.192], [9.987, 6.098, 7.922], [8.67, 9.215, 6.483], [1.891, 0.118, 5.651], [8.5, 7.89, 10.416], [4.352, 3.371, 7.528], [4.657, 1.688, 11.899], [10.084, 5.055, 5.52], [0.534, 0.724, 6.354], [7.216, 1.533, 11.776], [1.067, 7.062, 5.973], [3.573, 9.491, 12.9], [5.486, 5.925, 10.242], [8.748, 9.251, 8.104], [8.274, 3.358, 5.111], [9.363, 3.619, 7.55], [5.638, 2.512, 8.117], [6.044, 3.956, 11.86], [7.146, 10.46, 11.427], [4.012, 5.39, 12.62], [10.253, 4.243, 11.384], [4.597, 10.316, 5.552], [0.81, 0.624, 7.984], [6.348, 6.304, 8.857], [2.479, 2.832, 10.897], [3.068, 5.624, 13.93], [2.168, 0.381, 8.874], [7.698, 5.417, 8.852], [10.002, 1.635, 21.296], [9.597, 3.438, 12.567], [3.295, 2.28, 19.24], [3.695, 3.67, 17.714], [7.529, 2.641, 18.571], [1.607, 1.718, 25.24], [-0.084, 8.465, 16.558], [0.255, 4.212, 22.061], [3.356, 8.117, 25.672], [3.356, 10.924, 25.613], [6.855, 10.926, 25.62], [6.858, 2.867, 25.671], [3.356, 5.674, 25.618], [6.993, 10.261, 17.244], [5.518, 7.115, 21.11], [6.18, 5.199, 19.31], [8.596, 5.721, 23.664], [2.525, 1.089, 17.764], [8.605, 8.442, 23.857], [8.606, 1.72, 25.243], [5.105, 10.969, 23.659], [6.717, 1.178, 21.104], [7.057, 9.225, 22.074], [5.07, 4.981, 20.983], [3.026, 1.536, 21.288], [1.607, 6.969, 25.245], [3.376, 5.96, 20.094], [1.986, 8.925, 19.432], [8.595, 10.97, 23.659], [1.88, 8.483, 16.622], [6.854, 5.676, 25.626], [5.105, 5.72, 23.664], [5.108, 1.719, 25.244], [0.969, 3.323, 16.689], [7.307, 7.137, 22.039], [3.82, 9.459, 21.916], [3.356, 2.865, 25.67], [-0.143, 4.305, 24.145], [1.749, 5.514, 21.36], [5.872, 3.781, 17.919], [1.604, 5.716, 23.662], [6.844, 4.919, 22.009], [3.358, 9.554, 24.142], [1.607, 3.19, 23.853], [5.106, 8.442, 23.859], [1.604, 10.965, 23.657], [4.796, 11.162, 21.539], [3.601, 8.018, 20.474], [-0.146, 10.924, 25.61], [-0.143, 8.117, 25.67], [1.672, 3.269, 19.976], [4.942, 3.083, 20.096], [-0.143, 9.554, 24.141], [6.45, 7.52, 15.516], [6.856, 4.31, 24.148], [8.557, 10.677, 21.416], [6.858, 8.118, 25.673], [3.357, 4.306, 24.144], [8.387, 10.488, 19.493], [6.606, 0.878, 18.904], [-0.142, 2.865, 25.67], [8.605, 6.971, 25.248], [5.109, 3.192, 23.859], [1.842, 7.48, 21.516], [0.228, 8.092, 20.263], [5.107, 6.97, 25.248], [8.606, 3.194, 23.856], [-0.145, 5.675, 25.616], [8.6, 7.136, 20.684], [6.191, 0.909, 15.717], [3.304, 4.329, 22.072], [1.606, 8.439, 23.855], [1.971, 1.177, 14.793], [6.856, 9.559, 24.145], [4.273, 9.776, 15.973], [1.239, 2.364, 21.766], [2.149, 1.986, 12.242], [6.429, 9.86, 14.341], [-0.84, 1.485, 17.342], [2.116, 5.756, 17.557], [3.186, 9.611, 17.693], [9.937, 8.454, 18.411], [1.738, 6.439, 13.372], [2.624, 2.647, 16.027], [7.646, 4.647, 14.233], [7.784, 1.942, 15.31], [4.622, 10.839, 19.528], [9.2, 7.159, 15.824], [7.935, 8.53, 14.721], [2.738, 4.267, 14.712], [9.465, 9.806, 15.478], [0.014, 8.278, 12.286], [4.806, 8.291, 14.694], [7.023, 7.474, 18.186], [4.586, 1.898, 14.798], [10.15, 1.164, 13.417], [10.093, 9.332, 21.8], [5.399, 1.783, 17.439], [0.48, 6.081, 19.852], [3.695, 6.647, 15.019], [8.182, 7.348, 13.089], [8.804, 4.254, 20.28], [3.485, 1.001, 13.422], [4.366, 8.24, 18.592]]}, "run_times": ["melt and quench of 2 cells with the learned potential PET-MAD, 64 runs (174 atoms): 2,303 to 6,166 s each on 4 vCPUs (AMD EPYC, Intel Xeon).", "r²SCAN relaxation, 127 runs (174 atoms): 258 to 2,136 s each on 16 vCPUs (AMD EPYC, Intel Xeon).", "HSE06 single point, 4 runs (174 atoms): 678 to 1,135 s each on 16 vCPUs (AMD EPYC)."]}